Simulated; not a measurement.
{"formula": "Mg3CuGa2", "space_group": "Pnma", "property": "Bader charges", "method": {"name": "r²SCAN, with Bader's analysis of the density", "program": "our DFT code", "known_error": "In our tests on over 100 crystals, our DFT code's and VASP's mean charges of an element differed by 0.01 e in the median, and by about 0.3 e at most, in perchlorates, where our DFT code's match a calculation with all the electrons."}, "notes": ["Sites are numbered by element in the order of the structure's list, and are given only where an element's atoms differ by 0.05 e or more.", "A Bader charge is not an oxidation state: in a salt it's usually smaller, and in an alloy it also counts how the atoms share the space.", "Our own script averages the atoms' charges, and gives any maximum of the density on a bond between two like atoms of a non-metal or metalloid to those atoms.", "Electrons between the atoms, as in an electride, count as an atom's unless the density has a maximum there."], "values": {"mean_charges_e": {"Mg": 1.51, "Cu": -1.01, "Ga": -1.76}, "charges_of_unlike_sites_e": {"Ga1": -2.15, "Ga2": -1.37}, "mean_basin_volumes_Å3": {"Mg": 7.2, "Cu": 20.9, "Ga": 32.8}}, "structure": {"cell": {"a": 10.562, "b": 4.26, "c": 9.613}, "sites": [["Mg", "4c", 0.0396, 0.25, 0.1274], ["Mg", "4c", 0.2169, 0.25, 0.8261], ["Mg", "4c", 0.3535, 0.25, 0.0964], ["Cu", "4c", 0.1105, 0.25, 0.4054], ["Ga", "4c", 0.3123, 0.25, 0.5284], ["Ga", "4c", 0.4866, 0.25, 0.8274]], "relaxed_in": "r²SCAN", "starting_structure": "a calculated one from the Alexandria database"}, "ground_state": {"method": "r²SCAN", "program": "our DFT code", "energy_above_hull_meV_per_atom": 42, "magnetic_order": "none"}, "run_times": {"this_property": ["Our DFT code, r²SCAN single point with Bader charges (24 atoms, 216 k-points): 29 s on 16 vCPUs (Intel Xeon)."]}}